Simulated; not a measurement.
{"formula": "TiRu3Ga2", "space_group": "P4/mmm", "property": "Bader charges", "method": {"name": "r²SCAN, with Bader's analysis of the density", "program": "our DFT code", "known_error": "In our tests on over 100 crystals, our DFT code's and VASP's mean charges of an element differed by 0.01 e in the median, and by about 0.3 e at most, in perchlorates, where our DFT code's match a calculation with all the electrons."}, "notes": ["Sites are numbered by element in the order of the structure's list, and are given only where an element's atoms differ by 0.05 e or more.", "A Bader charge is not an oxidation state: in a salt it's usually smaller, and in an alloy it also counts how the atoms share the space.", "Our own script averages the atoms' charges, and gives any maximum of the density on a bond between two like atoms of a non-metal or metalloid to those atoms.", "Electrons between the atoms, as in an electride, count as an atom's unless the density has a maximum there."], "structure": {"cell": {"a": 3.043, "c": 8.937}, "sites": [["Ti", "1a", 0, 0, 0], ["Ru", "1d", 0.5, 0.5, 0.5], ["Ru", "2h", 0.5, 0.5, 0.169], ["Ga", "2g", 0, 0, 0.3351]], "relaxed_in": "r²SCAN", "starting_structure": "a calculated one from the Alexandria database"}, "values": {"mean_charges_e": {"Ti": 1.48, "Ru": -0.81, "Ga": 0.48}, "charges_of_unlike_sites_e": {"Ru1": -0.58, "Ru2": -0.93}, "mean_basin_volumes_Å3": {"Ti": 8.8, "Ru": 17.2, "Ga": 11.2}}, "ground_state": {"method": "r²SCAN", "program": "our DFT code", "energy_above_hull_meV_per_atom": 34, "magnetic_order": "none"}, "run_times": {"this_property": ["Our DFT code, r²SCAN single point with Bader charges (6 atoms, 1,024 k-points): 16 s on 4 vCPUs (AMD EPYC)."]}}